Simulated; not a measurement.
{"formula": "Mg2Pt5ZnB2", "space_group": "P4/mbm", "property": "plasma frequency and Fermi velocity", "method": {"name": "r²SCAN", "program": "The DFT code and BoltzTraP2 26.3.1", "known_error": "In our tests on 28 metals, its plasma frequencies missed the measured ones by 13% in the median and were mostly too high, most of all in the magnets Fe and FeSn, at 1.7 and 2.6 times the measured."}, "notes": ["BoltzTraP2 interpolated the bands from 525 irreducible k-points. The sums over the Fermi surface are at 300 K, without spin–orbit coupling. The plasma frequency is Drude's, unscreened. All electrons are taken to have one mean free path λ, which isn't calculated. Correlations that make electrons heavier are left out."], "structure": {"cell": {"a": 9.214, "c": 3.189}, "sites": [["Mg", "4g", 0.1746, 0.6746, 0], ["Pt", "2c", 0, 0.5, 0.5], ["Pt", "8j", 0.0739, 0.2133, 0.5], ["Zn", "2a", 0, 0, 0], ["B", "4g", 0.3729, 0.8729, 0]], "relaxed_in": "r²SCAN", "starting_structure": "a calculated one from the Alexandria database"}, "values": {"plasma_frequency_eV": 4.59, "rms_fermi_velocity_1e5_m_per_s": 5.76, "resistivity_times_mean_free_path_1e-16_ohm_m2": 15.3, "lowest_plasma_frequency_eV": 3.31, "highest_plasma_frequency_eV": 6.43, "resistivity_times_mean_free_path_along_best_axis_1e-16_ohm_m2": 8.98, "resistivity_times_mean_free_path_along_worst_axis_1e-16_ohm_m2": 23.6}, "ground_state": {"method": "r²SCAN", "program": "dft", "energy_above_hull_meV_per_atom": 32, "magnetic_order": "none"}, "notes_on_the_results": {"notes": ["The plasma frequency is 3.31 eV in the ab plane and 6.43 along c, with a root mean square of 4.59. On their own k-mesh, these sums have 0.33 states per eV and atom at the Fermi level.", "The resistivity times λ is 23.6 × 10⁻¹⁶ Ω m² in the ab plane and 8.98 along c, with a harmonic mean of 15.3."]}, "run_times": {"this_property": ["r²SCAN single point with band energies, 7 runs (20 atoms, 162 k-points): from 19 s (bands at 45 k-points) to 75 s (bands at 320 k-points) on 16 vCPUs (Intel Xeon), summing to 5.4 min.", "BoltzTraP2, band interpolation and Boltzmann transport, 4 runs (20 atoms, 9 bands): from 3 s (45 irreducible k-points) to 7 s (525 irreducible k-points) on 4 vCPUs (AMD EPYC), summing to 19 s.", "Together these used 87 vCPU-minutes."]}}